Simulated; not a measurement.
{"formula": "NaBS2", "space_group": "R-3c", "property": "shifts of the vibrations at Γ with pressure", "method": {"name": "harmonic modes at Γ, from force constants by perturbation theory in r²SCAN, in cells with 2% less and more volume, with the shape and atoms relaxed", "program": "The DFT code, with our own scripts for the modes and their slopes", "known_error": "In our tests on 14 insulators without moments, half of 62 measured slopes, all under 10 cm⁻¹ per GPa, were met within 0.4, and nine in ten within 1.1."}, "notes": ["A Grüneisen parameter is −d ln ν/d ln V, and a slope is that times the frequency over the bulk modulus, both at zero pressure and 0 K.", "Under 50 cm⁻¹ neither a Grüneisen parameter nor a slope counts as a value, since a small error in the forces can change them much.", "In our tests, two codes' Grüneisen parameters differed by up to 0.15 for lines above 170 cm⁻¹, and mostly by up to 0.4 for those from 90 to 150, and none under 90 was compared. For a line near 90 cm⁻¹ that pressure softens fast, they were −5.9 and −4.4.", "Polar modes are taken at their transverse frequencies.", "The remaining notes are on the crystal's structure and ground state.", "The gap in r²SCAN is typically 20 to 30% too narrow, by our tests."], "values": {"highest_mode_slope_cm-1_per_GPa": 8.9, "highest_mode_gruneisen_parameter": 0.2, "least_gruneisen_parameter_of_modes_from_50_cm-1": -0.4, "modes": [{"frequency_cm-1": 50, "symmetry": "A2u", "allowed_in": "infrared", "gruneisen_parameter": null, "slope_cm-1_per_GPa": null, "kinetic_energy_and_motion": "S 66%, Na 29%; turns B₃S₆ groups"}, {"frequency_cm-1": 62, "symmetry": "Eg", "allowed_in": "Raman", "gruneisen_parameter": 1.1, "slope_cm-1_per_GPa": 3.1, "kinetic_energy_and_motion": "S 66%, Na 25%; shifts B₃S₆ groups"}, {"frequency_cm-1": 75, "symmetry": "A2u", "allowed_in": "infrared", "gruneisen_parameter": 4.0, "slope_cm-1_per_GPa": 14.2, "kinetic_energy_and_motion": "S 52%, Na 42%"}, {"frequency_cm-1": 75, "symmetry": "Eg", "allowed_in": "Raman", "gruneisen_parameter": 1.6, "slope_cm-1_per_GPa": 5.5, "kinetic_energy_and_motion": "S 91%"}, {"frequency_cm-1": 76, "symmetry": "A2g", "allowed_in": "neither Raman nor infrared", "gruneisen_parameter": 2.1, "slope_cm-1_per_GPa": 7.5, "kinetic_energy_and_motion": "S 65%, Na 26%"}, {"frequency_cm-1": 82, "symmetry": "A2g", "allowed_in": "neither Raman nor infrared", "gruneisen_parameter": 0.5, "slope_cm-1_per_GPa": 1.9, "kinetic_energy_and_motion": "S 72%, Na 21%"}, {"frequency_cm-1": 83, "symmetry": "Eu", "allowed_in": "infrared", "gruneisen_parameter": 2.9, "slope_cm-1_per_GPa": 11.3, "kinetic_energy_and_motion": "Na 58%, S 42%"}, {"frequency_cm-1": 90, "symmetry": "Eu", "allowed_in": "infrared", "gruneisen_parameter": 2.2, "slope_cm-1_per_GPa": 9.4, "kinetic_energy_and_motion": "S 62%, Na 37%"}, {"frequency_cm-1": 92, "symmetry": "Eu", "allowed_in": "infrared", "gruneisen_parameter": 1.6, "slope_cm-1_per_GPa": 6.9, "kinetic_energy_and_motion": "Na 77%, S 20%"}, {"frequency_cm-1": 96, "symmetry": "Eg", "allowed_in": "Raman", "gruneisen_parameter": 2.8, "slope_cm-1_per_GPa": 12.7, "kinetic_energy_and_motion": "Na 88%"}, {"frequency_cm-1": 104, "symmetry": "Eg", "allowed_in": "Raman", "gruneisen_parameter": 1.4, "slope_cm-1_per_GPa": 7.0, "kinetic_energy_and_motion": "Na 51%, S 44%"}, {"frequency_cm-1": 105, "symmetry": "A2g", "allowed_in": "neither Raman nor infrared", "gruneisen_parameter": 0.2, "slope_cm-1_per_GPa": 1.0, "kinetic_energy_and_motion": "S 83%, Na 17%; bends B₃S₆ groups"}, {"frequency_cm-1": 106, "symmetry": "A1g", "allowed_in": "Raman", "gruneisen_parameter": 1.5, "slope_cm-1_per_GPa": 7.7, "kinetic_energy_and_motion": "Na 100%"}, {"frequency_cm-1": 115, "symmetry": "A2g", "allowed_in": "neither Raman nor infrared", "gruneisen_parameter": 5.4, "slope_cm-1_per_GPa": 29.2, "kinetic_energy_and_motion": "Na 52%, S 42%"}, {"frequency_cm-1": 121, "symmetry": "A2u", "allowed_in": "infrared", "gruneisen_parameter": 3.2, "slope_cm-1_per_GPa": 18.4, "kinetic_energy_and_motion": "S 73%, Na 27%; bends B₃S₆ groups"}, {"frequency_cm-1": 125, "symmetry": "Eu", "allowed_in": "infrared", "gruneisen_parameter": 3.3, "slope_cm-1_per_GPa": 19.2, "kinetic_energy_and_motion": "S 83%; turns B₃S₆ groups"}, {"frequency_cm-1": 137, "symmetry": "A1u", "allowed_in": "neither Raman nor infrared", "gruneisen_parameter": 0.8, "slope_cm-1_per_GPa": 5.2, "kinetic_energy_and_motion": "Na 100%"}, {"frequency_cm-1": 137, "symmetry": "Eg", "allowed_in": "Raman", "gruneisen_parameter": 2.9, "slope_cm-1_per_GPa": 18.3, "kinetic_energy_and_motion": "S 65%, Na 33%"}, {"frequency_cm-1": 138, "symmetry": "A2u", "allowed_in": "infrared", "gruneisen_parameter": 1.3, "slope_cm-1_per_GPa": 8.7, "kinetic_energy_and_motion": "Na 78%, S 20%"}, {"frequency_cm-1": 143, "symmetry": "A2g", "allowed_in": "neither Raman nor infrared", "gruneisen_parameter": 1.5, "slope_cm-1_per_GPa": 10.1, "kinetic_energy_and_motion": "Na 83%"}, {"frequency_cm-1": 149, "symmetry": "Eu", "allowed_in": "infrared", "gruneisen_parameter": 1.3, "slope_cm-1_per_GPa": 9.3, "kinetic_energy_and_motion": "Na 79%, S 20%"}, {"frequency_cm-1": 157, "symmetry": "Eg", "allowed_in": "Raman", "gruneisen_parameter": 1.5, "slope_cm-1_per_GPa": 11.2, "kinetic_energy_and_motion": "Na 93%"}, {"frequency_cm-1": 197, "symmetry": "Eu", "allowed_in": "infrared", "gruneisen_parameter": 0.42, "slope_cm-1_per_GPa": 3.9, "kinetic_energy_and_motion": "S 86%; bends B₃S₆ groups"}, {"frequency_cm-1": 203, "symmetry": "Eg", "allowed_in": "Raman", "gruneisen_parameter": 0.3, "slope_cm-1_per_GPa": 2.9, "kinetic_energy_and_motion": "S 96%; bends B₃S₆ groups"}, {"frequency_cm-1": 244, "symmetry": "Eg", "allowed_in": "Raman", "gruneisen_parameter": 0.24, "slope_cm-1_per_GPa": 2.7, "kinetic_energy_and_motion": "S 85%; bends B₃S₆ groups"}, {"frequency_cm-1": 247, "symmetry": "Eu", "allowed_in": "infrared", "gruneisen_parameter": 0.27, "slope_cm-1_per_GPa": 3.2, "kinetic_energy_and_motion": "S 85%; bends B₃S₆ groups"}, {"frequency_cm-1": 282, "symmetry": "A2g", "allowed_in": "neither Raman nor infrared", "gruneisen_parameter": 0.03, "slope_cm-1_per_GPa": 0.4, "kinetic_energy_and_motion": "S 84%, B 15%; bends B₃S₆ groups"}, {"frequency_cm-1": 282, "symmetry": "A2u", "allowed_in": "infrared", "gruneisen_parameter": 0.0, "slope_cm-1_per_GPa": 0.0, "kinetic_energy_and_motion": "S 83%, B 16%; bends B₃S₆ groups"}, {"frequency_cm-1": 321, "symmetry": "A1u", "allowed_in": "neither Raman nor infrared", "gruneisen_parameter": 0.3, "slope_cm-1_per_GPa": 4.5, "kinetic_energy_and_motion": "S 86%; bends B₃S₆ groups"}, {"frequency_cm-1": 322, "symmetry": "A1g", "allowed_in": "Raman", "gruneisen_parameter": 0.3, "slope_cm-1_per_GPa": 4.5, "kinetic_energy_and_motion": "S 86%; bends B₃S₆ groups"}, {"frequency_cm-1": 374, "symmetry": "A2u", "allowed_in": "infrared", "gruneisen_parameter": -0.4, "slope_cm-1_per_GPa": -7.1, "kinetic_energy_and_motion": "B 83%, S 17%; bends B₃S₆ groups"}, {"frequency_cm-1": 387, "symmetry": "A2g", "allowed_in": "neither Raman nor infrared", "gruneisen_parameter": -0.26, "slope_cm-1_per_GPa": -4.7, "kinetic_energy_and_motion": "B 83%, S 17%; bends B₃S₆ groups"}, {"frequency_cm-1": 416, "symmetry": "Eg", "allowed_in": "Raman", "gruneisen_parameter": -0.28, "slope_cm-1_per_GPa": -5.5, "kinetic_energy_and_motion": "B 94%; bends B₃S₆ groups"}, {"frequency_cm-1": 421, "symmetry": "Eu", "allowed_in": "infrared", "gruneisen_parameter": -0.23, "slope_cm-1_per_GPa": -4.6, "kinetic_energy_and_motion": "B 94%; bends B₃S₆ groups"}, {"frequency_cm-1": 430, "symmetry": "A1u", "allowed_in": "neither Raman nor infrared", "gruneisen_parameter": 0.17, "slope_cm-1_per_GPa": 3.4, "kinetic_energy_and_motion": "S 100%; stretches B–S symmetrically"}, {"frequency_cm-1": 431, "symmetry": "A1g", "allowed_in": "Raman", "gruneisen_parameter": 0.18, "slope_cm-1_per_GPa": 3.6, "kinetic_energy_and_motion": "S 100%; stretches B–S symmetrically"}, {"frequency_cm-1": 482, "symmetry": "Eg", "allowed_in": "Raman", "gruneisen_parameter": 0.18, "slope_cm-1_per_GPa": 4.2, "kinetic_energy_and_motion": "S 99%; stretches B–S"}, {"frequency_cm-1": 483, "symmetry": "Eu", "allowed_in": "infrared", "gruneisen_parameter": 0.19, "slope_cm-1_per_GPa": 4.2, "kinetic_energy_and_motion": "S 99%; stretches B–S"}, {"frequency_cm-1": 804, "symmetry": "A2u", "allowed_in": "infrared", "gruneisen_parameter": 0.26, "slope_cm-1_per_GPa": 10.0, "kinetic_energy_and_motion": "B 77%, S 23%; stretches B–S antisymmetrically"}, {"frequency_cm-1": 805, "symmetry": "A2g", "allowed_in": "neither Raman nor infrared", "gruneisen_parameter": 0.26, "slope_cm-1_per_GPa": 10.0, "kinetic_energy_and_motion": "B 77%, S 23%; stretches B–S antisymmetrically"}, {"frequency_cm-1": 889, "symmetry": "Eu", "allowed_in": "infrared", "gruneisen_parameter": 0.18, "slope_cm-1_per_GPa": 7.5, "kinetic_energy_and_motion": "B 82%, S 18%; stretches B–S"}, {"frequency_cm-1": 897, "symmetry": "Eg", "allowed_in": "Raman", "gruneisen_parameter": 0.17, "slope_cm-1_per_GPa": 7.3, "kinetic_energy_and_motion": "B 83%, S 17%; stretches B–S"}, {"frequency_cm-1": 908, "symmetry": "Eg", "allowed_in": "Raman", "gruneisen_parameter": 0.17, "slope_cm-1_per_GPa": 7.1, "kinetic_energy_and_motion": "B 86%; stretches B–S"}, {"frequency_cm-1": 922, "symmetry": "Eu", "allowed_in": "infrared", "gruneisen_parameter": 0.18, "slope_cm-1_per_GPa": 7.8, "kinetic_energy_and_motion": "B 86%; stretches B–S"}, {"frequency_cm-1": 951, "symmetry": "A1g", "allowed_in": "Raman", "gruneisen_parameter": 0.18, "slope_cm-1_per_GPa": 8.0, "kinetic_energy_and_motion": "B 86%; stretches B–S"}, {"frequency_cm-1": 968, "symmetry": "A1u", "allowed_in": "neither Raman nor infrared", "gruneisen_parameter": 0.2, "slope_cm-1_per_GPa": 8.9, "kinetic_energy_and_motion": "B 86%; stretches B–S"}], "bulk_modulus_GPa": 21, "percent_change_of_axes_for_1_percent_of_volume": {"a": 0.24, "c": 0.53}}, "structure": {"cell": {"a": 15.09, "c": 7.475}, "sites": [["Na", "18e", 0.4624, 0, 0.25], ["B", "18e", 0.1182, 0, 0.25], ["S", "18e", 0.2354, 0, 0.25], ["S", "18e", 0.8764, 0, 0.25]], "relaxed_in": "r²SCAN", "starting_structure": "a measured one from the Crystallography Open Database"}, "ground_state": {"method": "r²SCAN", "program": "dft", "energy_above_hull_meV_per_atom": 3, "magnetic_order": "none"}, "notes_on_the_results": {"notes": ["A separate calculation of its harmonic spectrum, by frozen waves, found no imaginary mode at its own wavevectors."]}, "run_times": {"this_property": ["r²SCAN relaxation in a fixed cell, 5 runs (24 atoms, 80 k-points): from 9 s (2 steps) to 13 s (4 steps) on 16 vCPUs (AMD EPYC), summing to 55 s.", "r²SCAN DFPT Γ-point phonons with their ground state, 3 runs (24 atoms, 32 k-points): 49 to 80 s each on 16 vCPUs (Intel Xeon), summing to 3.2 min.", "Together these used 66 vCPU-minutes."]}}